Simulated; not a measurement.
{"material": "amorphous B₅₈Ca₃₇Al₅ oxynitride with 44% N", "nominal_atomic_percent": {"Al": 2.41, "B": 27.91, "Ca": 17.81, "N": 22.82, "O": 29.05}, "how_its_cells_were_made": "The learned potential PET-MAD-S 1.6 cooled 6 melts of about 101 atoms (starting temperature 2700 to 3100 K) at 75 to 85 K/ps, with its pressure corrected to DFT's, to 45% of their starting temperature, and then to 300 K in a few ps. VASP, in r²SCAN+rVV10 without spin, then relaxed each glass's atoms and volume at 0 K. Springs kept the hot anions from pairing. So fast a quench leaves more disorder than a real glass has, and the composition may really crystallise or unmix.", "caution": "Some of these results are doubtful; see the notes after them.", "cell": "Number 1 of 6. One cell's values scatter about the glass's.", "atoms_in_the_cell": {"Al": 2, "B": 29, "Ca": 18, "N": 23, "O": 30}, "structure": {"method": "A learned potential's quench, last relaxed in r²SCAN+rVV10 by our DFT code.", "cubic_cell_side_angstrom": 10.657, "positions_angstrom": {"Al": [[0.21, 8.9, 6.3], [6.31, 9.87, 7.92]], "B": [[5.81, 3.11, 9.66], [1.08, 0.93, 9.77], [5.13, 5.15, 10.51], [4.12, 1.58, 4.04], [6.38, 9.92, 2.18], [7.82, 1.57, 8.86], [2.94, 6.03, 3.83], [1.63, 7.99, 3.03], [4.76, 7.56, 9.03], [6.11, 3.32, 4.29], [0.96, 6.76, 5.29], [7.47, 7.69, 1.32], [0.07, 0.85, 5.69], [5.09, 9.21, 0.97], [6.4, 4.27, 6.41], [8.02, 4.48, 3.94], [9.07, 7.4, 9.97], [4.2, 1.24, 6.56], [6.5, 7.34, 9.81], [9.09, 10.52, 7.47], [6.16, 8.2, 5.47], [5.31, 1.56, 8.6], [3.65, 3.22, 7.83], [2.34, 8.27, 8.2], [8.11, 0.89, 3.08], [0.52, 4.46, 1.0], [10.2, 2.76, 8.59], [10.5, 8.6, 1.32], [0.4, 9.02, 9.73]], "Ca": [[1.68, 3.7, 6.01], [5.89, 6.66, 3.28], [8.46, 6.95, 6.7], [8.99, 8.97, 3.84], [2.91, 10.58, 1.61], [8.48, 4.68, 10.18], [2.77, 6.83, 0.55], [3.52, 3.83, 2.62], [2.47, 3.32, 10.16], [3.89, 6.03, 6.62], [6.6, 0.74, 5.25], [9.01, 2.92, 6.12], [3.16, 9.32, 5.2], [10.11, 6.12, 2.99], [0.79, 5.77, 8.44], [6.3, 2.12, 1.47], [8.98, 10.63, 0.15], [10.22, 2.65, 2.99]], "N": [[7.24, 10.41, 3.18], [5.23, 2.41, 3.66], [6.01, 8.38, 8.93], [0.36, 10.39, 9.59], [3.56, 7.64, 8.33], [7.92, 0.24, 8.21], [6.29, 8.5, 1.61], [6.2, 4.15, 10.49], [3.44, 2.4, 6.71], [0.8, 7.72, 1.89], [10.0, 8.35, 10.53], [1.8, 6.89, 4.08], [6.53, 3.13, 5.74], [5.08, 0.62, 7.56], [6.49, 1.79, 9.46], [7.74, 7.22, 10.6], [10.36, 7.46, 5.32], [5.33, 6.47, 9.91], [9.25, 4.47, 4.39], [6.73, 4.38, 3.5], [8.85, 2.53, 9.0], [5.36, 10.59, 1.4], [4.58, 2.78, 8.88]], "O": [[8.27, 7.31, 2.34], [10.47, 3.79, 7.7], [6.32, 5.4, 6.97], [1.38, 8.11, 9.24], [9.37, 9.21, 7.19], [1.83, 8.83, 7.04], [0.47, 10.28, 5.23], [10.0, 9.71, 1.93], [2.9, 4.38, 8.02], [9.84, 4.49, 1.34], [4.88, 7.76, 5.21], [0.37, 2.05, 5.18], [1.38, 3.76, 1.83], [1.0, 5.06, 10.52], [1.45, 6.01, 6.33], [6.44, 9.32, 6.24], [9.29, 6.6, 8.86], [3.25, 4.94, 4.62], [8.45, 1.52, 1.88], [3.92, 8.74, 0.55], [4.27, 0.68, 5.21], [8.6, 1.38, 4.27], [2.39, 9.09, 3.19], [7.23, 7.56, 4.92], [3.02, 1.54, 3.29], [9.85, 0.87, 6.83], [0.67, 2.15, 9.14], [3.94, 4.79, 0.42], [3.68, 6.22, 2.69], [2.13, 1.14, 10.61]]}}, "density": {"method": "The volume that VASP's r²SCAN+rVV10 gave after the learned potential's quench.", "known_error": "It was 4% from the measured density (root mean square) in 45 oxide glasses and dense films.", "g_per_cm3": 2.59}, "thermal_conductivity": {"method": "Calculated by the harmonic theory of Allen and Feldman, in r²SCAN+rVV10 without spin, by our plane-wave PAW DFT code. That relaxed the cell's atoms again at its volume, to 0.003 eV/Å, and found its force constants by perturbation theory, at 500 eV and Γ. They were interpolated to 4×4×4 wavevectors, with the long-ranged forces of the Born charges. A mode's diffusivity sums its couplings to the others by the heat flux, and we gave that sum's delta function a Gaussian's standard deviation of 1.5 meV, which is four spacings of the lower half of the modes. The modes have Bose–Einstein statistics, and the structure is frozen at every temperature. Anharmonicity, the long free paths of sound waves, any electrons' heat and a film's interfaces are left out.", "known_error": "It usually reads low, and it failed its check on films. For about 55 bulk oxide glasses at room temperature, it gave a median 0.8 of the measured value, and 0.65 to 1.1 for eight in ten. About a quarter of those were measured as diffusivities, which we multiplied by our own heat capacities. For 19 oxide and nitride films the median was 0.8 too, but that range was 0.5 to 1.6, and it predicted the changes between one laboratory's films no better than assuming none. In–Zn and In–Ga–Zn oxides read 0.45 to 0.75, and no oxide of Hf or Zr could be checked. Other temperatures are nearly unchecked, and the cold values can be much lower still, as Si₃N₄'s was at 100 K.", "cautions": ["Some of these results are doubtful; see the notes after them."], "at_300_k_w_per_m_k": 0.768, "along_x_y_and_z_at_300_k_w_per_m_k": [0.838, 0.776, 0.691], "by_temperature_w_per_m_k": {"100 K": 0.431, "150 K": 0.575, "200 K": 0.663, "250 K": 0.723, "300 K": 0.768, "400 K": 0.831, "500 K": 0.874, "600 K": 0.903}, "notes_on_the_results": {"cautions": ["In this cell, some interpolated modes away from Γ are imaginary, and are left out."]}}, "dielectric_response": {"method": "Perturbation theory in r²SCAN+rVV10 by our DFT code, on a shifted 2×2×2 mesh, with the ions' part from the harmonic modes at Γ. One soft mode can dominate that part in a cell.", "known_error": "These weren't themselves checked against measurements. In 356 oxide cells both constants were a median 2% above those of a method in VASP, whose static constant erred by about 25% against measured oxides. That one was 1.6 to 1.8 times too high for five of nine films with much La or Zr, and only 0.4 to 0.6 of the four highest measured constants, those of Nb₂O₅, SrTa₂O₆, LaLuO₃ and a bismuth borate.", "electronic_dielectric_constant": 3.21, "static_dielectric_constant": 16.6, "mean_born_charges_e": {"Al": 2.68, "B": 1.94, "Ca": 2.39, "N": -2.11, "O": -1.87}}, "notes_on_the_results": {"caution": ["In this cell, as last relaxed in r²SCAN+rVV10 by our DFT code, boron has only two neighbours within 2 Å at 2 of 29 sites. The learned potential's fast quench often leaves such atoms, which a real glass needn't have. In r²SCAN+rVV10, cells with them typically have a harmonic mode at 1,800 to 2,100 cm⁻¹, which cells without them lack."]}, "run_times": ["r²SCAN+rVV10 relaxation, perturbation theory with a field and Allen–Feldman sums in our DFT code (102 atoms): 383 s on 16 vCPUs (AMD EPYC)."]}